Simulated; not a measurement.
{"formula": "MnRh4Ge2", "space_group": "R-3m", "property": "electric field gradients and quadrupole couplings", "method": {"name": "r²SCAN", "program": "dft", "known_error": "In our tests on 74 crystals, none a known magnet or with a U, 83 quadrupole couplings lay typically 10% from the measured ones, but small ones can be far off, and in four salts with nearly degenerate d orbitals Fe's Mössbauer splittings were mostly 1.6 to 3 times too large."}, "notes": ["The gradients are for atoms at rest. Vzz is the tensor's principal value of largest size. A coupling is the size of eQVzz/h, for the isotope's tabulated quadrupole moment Q (Stone, IAEA, INDC(NDS)-0833, 2021). A site's number counts its element's sites in the structure's order.", "The gradients are those of the magnetic state, whose order, uneven filling of the orbitals or slight distortion can give a site a gradient or an asymmetry that the structure's symmetry forbids. Where it makes a site's atoms differ, the largest is given. An NQR line leaves out the hyperfine field of that order, which would split it.", "The remaining notes are on the crystal's structure and ground state.", "r²SCAN can give a metal moments that are too large, or that the real one lacks, and can choose the wrong order."], "caution": "Some of these results are doubtful; see the notes after them.", "values": {"sites": {"Mn": {"Vzz_1e21_V_per_m2": 0.16, "asymmetry": 0.0, "Vzz_axis": "along c (towards a neighbouring Rh)", "isotope": "55Mn", "quadrupole_coupling_size_MHz": 1.29, "highest_NQR_line_MHz": 0.388}, "Rh1": {"Vzz_1e21_V_per_m2": -1.07, "asymmetry": 0.0}, "Rh2": {"Vzz_1e21_V_per_m2": 0.8, "asymmetry": 0.0}, "Ge": {"Vzz_1e21_V_per_m2": 0.97, "asymmetry": 0.0, "isotope": "73Ge", "quadrupole_coupling_size_MHz": 4.58, "highest_NQR_line_MHz": 0.764}}}, "structure": {"cell": {"a": 4.153, "c": 20.403}, "sites": [["Mn", "3a", 0, 0, 0], ["Rh", "6c", 0, 0, 0.1257], ["Rh", "6c", 0, 0, 0.3764], ["Ge", "6c", 0, 0, 0.2466]], "relaxed_in": "r²SCAN", "starting_structure": "a calculated one from the Alexandria database"}, "ground_state": {"method": "r²SCAN", "program": "dft", "energy_above_hull_meV_per_atom": 6, "magnetic_order": "antiferromagnetic"}, "notes_on_the_results": {"notes": ["At Mn, a coarser mesh of k-points changes the gradient by 24%.", "By Löwdin's projections, Mn's d orbitals hold 5.55 electrons, and dxy + dx²−y² − (dxz + dyz)/2 − dz² is 0.00, with z along the axis of Vzz. These counts move charge from anions to cations, so they compare only between sites with like neighbours, and to about 0.03 electron. A positive imbalance makes Vzz more positive, but uneven p orbitals, which aren't counted, often outweigh it.", "At Rh1, Rh2 and Ge, a coarser mesh of k-points may change the gradient by up to a quarter, or by 0.04 × 10²¹ V/m² where it is small."]}, "run_times": {"this_property": ["r²SCAN single point with electric field gradients, 2 runs (14 atoms, spin-polarised): 21 s (432 k-points) and 31 s (1,024 k-points) on 16 vCPUs (AMD EPYC).", "r²SCAN single point (14 atoms, 432 k-points, spin-polarised): 21 s on 16 vCPUs (AMD EPYC).", "Together these used 19 vCPU-minutes."]}}